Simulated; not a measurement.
{"property": "adsorption energy", "adsorbate": "CpH", "adsorbate_name": "cyclopentadiene", "adsorbate_formula": "C5H6", "surface": "bare CoSi₂(111), ending in a Si–Co–Si trilayer", "series": ["Adsorption of CpH on bare silicides and aluminides, changing the compound"], "definition": "The energy of the slab with one adsorbate, less those of the relaxed clean slab and the free adsorbate, so that a negative one means binding. It has no zero-point, thermal or spin–orbit term.", "method": "Plane-wave PAW DFT, with a dipole correction and Gaussian smearing of 0.2 eV, extrapolated to none. r²SCAN+rVV10 relaxed the slabs at a cutoff of 570 eV with a shifted 3×3 mesh. rev-vdW-DF2 and vdW-DF2 each relaxed the lowest structure and its references again, with no search of its own (so a looser form may be lower in it) and with the slab scaled to its own lattice, at 510 eV (570 for vdW-DF2). The free adsorbate is in a box, at Γ with 0.01 eV of smearing, relaxed from a conformer that the learned potential OrbMol chose. The DFT code's cutoffs are the middle of a smooth edge, and its single points have its search for lower electronic states. The slab's runs have no spin.", "slab": "The slab was cut from the bulk crystal, with 3 Si–Co–Si trilayers. The lowest is held at the bulk's places. Its cell has 54 Si and 27 Co, and one adsorbate on one side, which is 0.91 per nm².", "search": "The learned potential PET-MAD with D3 and another learned potential proposed poses from 240 starts and 64 further moves. DFT took a few steps in 10 trials, and went on to relax 3. The search was for the whole molecule, and didn't look for its reactions, whose products may lie much lower. Starts were put in contact, so a barrier may lie between the gas and a structure here.", "known_errors": "This sort of face wasn't checked against measurements. On others r²SCAN+rVV10 mostly bound small adsorbates too strongly, with mean errors of 23% for atoms, radicals and CO on bare metals, 31% for other molecules there and 41% on bare conducting compounds. Against the RPA on its own structures, on Cu, Ru, Mo and TiN, r²SCAN+rVV10 bound molecules more strongly by 0.42 eV on average (44%, in 38 cases), and atoms and radicals by 0.45 eV (12%, in 17). rev-vdW-DF2 did so by 21% and 13%. In 70 random cases, two searches that were at least as thorough as this one differed by over 0.05 eV in five (by up to 1.2 eV, or about 50%), and in a sixth only one of them found a minimum with the molecule whole. So a lower structure is missed in a few per cent or more. In 25 cases, 1.3 to 2 times the area moved the energy by 0.02 eV on average (1%), and 0.19 at most. On ten metallic faces two more held layers moved CO's and O's energies by 0.06 eV on average (2%), and by 0.13 at most.", "doubts": ["Some of these results are doubtful; see the notes after them."], "adsorption_energy_eV": {"r²SCAN+rVV10": -1.55, "rev-vdW-DF2": -1.27, "vdW-DF2": -0.46}, "agreement": "The 3 functionals agree on the sign. They span 1.09 eV, or 70% of r²SCAN+rVV10's value.", "log10_of_the_desorption_rate_per_s": {"about": "Only an estimate, which takes the binding energy for the barrier. Its prefactor of 1e16 per second is assumed, and could be off by two or three powers of ten. Each 0.1 eV of error in the energy is about another, and r²SCAN+rVV10 mostly binds too strongly, so the true rate is probably higher, and may lie outside the range. A reaction may come first.", "150 °C": {"r²SCAN+rVV10": -2, "range_over_the_functionals": [-2, 11]}, "300 °C": {"r²SCAN+rVV10": 2, "range_over_the_functionals": [2, 12]}}, "in_r²SCAN+rVV10": {"geometry": {"about": "A bond here is a distance within 0.4 Å of the sum of two covalent radii, or 0.3 Å with H.", "binding": "2 of its C are each bonded to 1 Si of the surface; 2 of its C are each bonded to 1 Co of the surface.", "bonds_to_the_surface": {"adsorbate C (which had bonds to 2 C and 1 H) to surface Si": {"ang": [1.94, 1.94], "bond_index_ICOBI": [0.78, 0.78]}, "adsorbate C (which had bonds to 2 C and 1 H) to surface Co": {"ang": [2.19, 2.19], "bond_index_ICOBI": [0.27, 0.27]}}, "height_of_its_lowest_C_over_the_outermost_Si_ang": 1.72, "its_most_changed_bonds_free_and_adsorbed_ang": {"C–C": [[1.346, 1.499], [1.346, 1.499], [1.459, 1.394], [1.495, 1.55]], "C–H": [[1.08, 1.091], [1.08, 1.091], [1.098, 1.095], [1.097, 1.094]]}, "largest_move_in_the_slab_but_for_H_ang": {"Co": 0.31}, "shortest_distance_to_its_periodic_images_ang": 7.11}, "parts_of_the_energy_eV": {"straining_the_slab": 0.52, "straining_the_adsorbate": 2.23, "joining_the_two_in_those_shapes": -4.3}, "rVV10's_term_within_the_whole_eV": -0.48, "bader_charges_e": {"net_on_the_adsorbate's_atoms": -1.23, "at_its_closest_bonds_before_and_after": {"surface Si": [0.41, 1.01], "adsorbate C (which had bonds to 2 C and 1 H)": [-0.05, -0.59], "surface Co": [-1.02, -0.68]}}, "dipole_of_the_free_adsorbate_debye": 0.54, "work_function_clean_and_covered_eV": [5.33, 4.42], "d_band_centre_of_the_clean_site_from_the_fermi_level_eV": {"Co": -1.28}, "other_relaxed_structures": [{"binding": "2 of its C are each bonded to 1 Si of the surface.", "closest_bonds": ["adsorbate C (which had bonds to 2 C and 1 H) to surface Si, 1.97 Å", "adsorbate C (which had bonds to 2 C and 1 H) to surface Si, 1.98 Å"], "energy_from_the_same_zero_eV": -1.55}, {"binding": "2 of its C are each bonded to 1 Si of the surface; 2 of its C are each bonded to 1 Co and 1 Si of the surface.", "closest_bonds": ["adsorbate C (which had bonds to 2 C and 1 H) to surface Si, 1.95 Å", "adsorbate C (which had bonds to 2 C and 1 H) to surface Si, 1.95 Å"], "energy_from_the_same_zero_eV": -1.49}], "structure": {"about": "In Å, from the slab's nearest atom, with z along the outward normal.", "cell_ang": [[11.259, 0.0, 0.0], [-5.629, 9.75, 0.0], [0.0, 0.0, 29.0]], "adsorbate": ["C -0.61 -1.76 1.62", "C 0.31 -0.59 1.82", "C 1.65 -1.26 2.19", "C 1.56 -2.76 1.82", "C 0.09 -2.97 1.62", "H -1.68 -1.67 1.75", "H -0.04 0.13 2.55", "H 2.53 -0.76 1.77", "H 1.76 -1.19 3.28", "H 2.01 -3.42 2.56", "H -0.37 -3.94 1.75"], "nearest_atoms_of_the_slab": ["Si 0.00 0.00 0.00", "Si 1.92 -3.33 0.01", "Co -0.19 -2.33 -0.46", "Si 3.73 -0.07 -0.26", "Si -2.12 -3.45 -0.17", "Si -3.81 -0.08 -0.08", "Si -0.05 -6.59 -0.08", "Co 1.84 1.00 -0.89", "Co 3.71 -2.24 -0.89", "Si -1.93 -1.17 -1.47", "Si -0.06 -4.41 -1.47", "Si 1.70 -1.24 -1.39", "Co -3.84 -2.24 -0.74", "Co -1.94 -5.54 -0.74", "Co -1.92 0.99 -0.74", "Co 1.82 -5.48 -0.73"]}}, "as_the_other_functionals_relaxed_it": {"rev-vdW-DF2": {"lattice_longer_by_percent": 0.8, "bond_from_its_C_to_Si_ang": 1.95}, "vdW-DF2": {"lattice_longer_by_percent": 3.1, "binding": "2 of its C are each bonded to 1 Si of the surface.", "bond_from_its_C_to_Si_ang": 2.02}}, "orbital_levels_from_the_vacuum_eV": {"about": "An empty level within 1.2 eV of the vacuum is left out.", "r²SCAN+rVV10": {"free_adsorbate": {"highest_filled": -5.47, "lowest_empty": -1.32}}}, "notes_on_the_results": {"doubts": ["In vdW-DF2 the adsorbate moved the slab otherwise than in r²SCAN+rVV10, by up to 0.8 Å.", "In vdW-DF2 an atom of the slab far from the adsorbate moved by 0.4 Å, so that value may depend on the size of the cell, and compare two forms of the slab."]}, "runs_below": "They are those on the slab with its adsorbate, and any that ran out of memory. The references' had like inputs, and are left out with their warnings. The first steps were stopped after six on purpose, which the DFT code can call a failure.", "run_times": ["relaxations with a learned potential, and not DFT (92 atoms): 62 s on one shared H100.", "search for poses with the learned potential PET-MAD-S 1.6.0 and D3 (92 atoms): 1,436 s on 16 vCPUs (AMD EPYC).", "r²SCAN+rVV10 first steps from several poses in the DFT code, 3 runs (92 atoms): 797 to 1,530 s each on 8 vCPUs (AMD EPYC).", "r²SCAN+rVV10 relaxation, 2 runs (92 atoms): 300 to 400 s each on 8 vCPUs (AMD EPYC).", "r²SCAN+rVV10 single point, 3 runs (92 atoms): 395 to 774 s each on 8 vCPUs (AMD EPYC, Intel Xeon).", "rev-vdW-DF2 relaxation (92 atoms): 248 s on 8 vCPUs (AMD EPYC).", "rev-vdW-DF2 single point (92 atoms): 89 s on 8 vCPUs (AMD EPYC).", "vdW-DF2 relaxation (92 atoms): 706 s on 8 vCPUs (AMD EPYC).", "vdW-DF2 single point (92 atoms): 153 s on 8 vCPUs (AMD EPYC)."]}